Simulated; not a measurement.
{"formula": "HfOS", "space_group": "P2_13", "property": "dielectric response", "method": {"name": "r²SCAN perturbation theory, at 0 K", "program": "dft"}, "notes": ["The indices and the reflectance, at normal incidence, hold well below the gap and above the vibrations, and the polarisability is by Clausius and Mossotti's relation.", "Tensors have x along a and y in the plane of a and b, and a Born tensor is that of the atom at its site's listed position, with a row for each direction of the field.", "The listed frequencies are harmonic, at Γ and transverse, with each degenerate set given once. Stability away from Γ wasn't calculated.", "The static permittivity is for a cell that keeps its shape, so it leaves out any part from a piezoelectric strain.", "The values leave out spin–orbit coupling.", "The remaining notes are on the crystal's structure and ground state.", "The gap in r²SCAN is typically 20 to 30% too narrow, by our tests.", "With spin–orbit coupling a gap in r²SCAN is usually too narrow, so it needn't be nearer the real one than the gap without."], "caution": "Some of these results are doubtful; see the notes after them.", "structure": {"cell": {"a": 5.681}, "sites": [["Hf", "4a", 0.32, 0.32, 0.32], ["O", "4a", 0.9048, 0.9048, 0.9048], ["S", "4a", 0.5812, 0.5812, 0.5812]], "relaxed_in": "r²SCAN", "starting_structure": "a calculated one from the Materials Project"}, "values": {"static_permittivity": 15.4, "electronic_permittivity": 6.52, "ionic_permittivity": 8.84, "refractive_index": 2.55, "principal_refractive_indices": [2.554, 2.554, 2.554], "birefringence": 0.0, "reflectance_below_the_gap": 0.191, "electronic_polarisability_Å3_per_formula_unit": 7.09, "static_permittivity_tensor": [[15.4, 0, 0], [0, 15.4, 0], [0, 0, 15.4]], "electronic_permittivity_tensor": [[6.52, 0, 0], [0, 6.52, 0], [0, 0, 6.52]], "born_charges_e": [{"site": "Hf", "mean": 5.08, "tensor": [[5.08, -0.13, -0.31], [-0.31, 5.08, -0.13], [-0.13, -0.31, 5.08]]}, {"site": "O", "mean": -2.99, "tensor": [[-2.99, 0.73, 0.65], [0.65, -2.99, 0.73], [0.73, 0.65, -2.99]]}, {"site": "S", "mean": -2.09, "tensor": [[-2.09, 0.19, -0.02], [-0.02, -2.09, 0.19], [0.19, -0.02, -2.09]]}], "infrared_active_frequencies_cm-1": [133, 196, 237, 250, 280, 366, 525, 597], "permittivity_that_each_adds": [0.29, 0.14, 2.55, 2.76, 1.13, 0.01, 1.79, 0.16], "other_optical_frequencies_cm-1": [108, 123, 256, 259, 319, 515], "highest_polar_longitudinal_frequency_cm-1": 633}, "ground_state": {"method": "r²SCAN", "program": "dft", "energy_above_hull_meV_per_atom": 0, "magnetic_order": "none"}, "notes_on_the_results": {"notes": ["The k-mesh may be coarse for the vibrations. It wasn't refined further, since a small error in their forces would change the static permittivity by under 4%.", "Of the 8.84 that the ions add to the mean permittivity, 2.76 comes from the vibration at 250 cm⁻¹ (kinetic energy 84% S), 2.55 from that at 237 cm⁻¹ (45% S, 32% O and 24% Hf) and 1.79 from that at 525 cm⁻¹ (93% O). The lowest vibration that adds 0.1 or more is at 133 cm⁻¹ (97% Hf), and adds 0.29. The polar vibrations' mean frequency, weighted by what each adds and taken over inverse squares, is 260 cm⁻¹.", "The lowest optical vibration's kinetic energy is 96% Hf, and the highest one's 92% O.", "The remaining notes are on the crystal's structure and ground state.", "Learned potentials relaxed some other structures of this formula and put them higher, and DFT didn't calculate them, so one may still be lower."], "on_the_method": {"known_error": "In our tests against measurements, in r²SCAN, electronic permittivities over 5, in transition metals' compounds, were typically 16% too high (12 crystals), and static ones under 20 in those compounds were 13% off (10, mostly measured at room temperature)."}}, "run_times": {"this_property": ["r²SCAN DFPT Γ-point phonons, permittivity and Born charges with their ground state (12 atoms, 54 k-points, 54-point k-mesh for the density and further k-points of its own for the field's response): 19 s on 16 vCPUs (AMD EPYC)."]}}